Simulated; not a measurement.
{"formula": "BaCa2Sb2", "space_group": "P-3m1", "property": "band gap", "method": {"name": "HSE06, without phonons or spin–orbit coupling, but for the values that name the coupling", "program": "dft", "known_error": "In our tests on 150 semiconductors to which it gave 1 to 4 eV, HSE06 missed the measured gap by 0.3 eV on average, and was up to about 1 eV too narrow in ionic ones."}, "notes": ["The change that spin–orbit coupling makes to the gap is from HSE06 made self-consistent with it.", "In our tests on 16 gaps under 4 eV, HSE06 with the coupling was 0.2 eV narrower than measured on average, and it can be 1 eV narrower in an ionic crystal."], "values": {"band_gap_eV": 1.73, "gap_type": "indirect", "valence_top_at": "Γ", "conduction_bottom_at": "M", "least_direct_gap_eV": 2.16, "least_direct_gap_at": "M", "band_gap_with_spin_orbit_eV": 1.62, "least_direct_gap_with_spin_orbit_eV": 2.11}, "structure": {"cell": {"a": 5.167, "c": 8.324}, "sites": [["Ba", "1a", 0, 0, 0], ["Ca", "2d", "1/3", "2/3", 0.3628], ["Sb", "2d", "1/3", "2/3", 0.7496]], "relaxed_in": "r²SCAN+rVV10", "starting_structure": "a calculated one, made by putting other elements into a structure from the Materials Project or the Crystallography Open Database and relaxing it with the learned potential PET-OMat"}, "ground_state": {"method": "r²SCAN+rVV10", "program": "dft", "energy_above_hull_meV_per_atom": 0, "band_gap_eV": 1.47, "band_gap_with_spin_orbit_eV": 1.38, "magnetic_order": "none"}, "run_times": {"this_property": ["HSE06 single point with band energies (5 atoms, 108 k-points, bands at 3 k-points): 23 s on 16 vCPUs (AMD EPYC).", "HSE06 single point (5 atoms, 36 k-points): 5 s on 16 vCPUs (AMD EPYC).", "HSE06+SOC single point (5 atoms, 36 k-points): 34 s on 16 vCPUs (Intel Xeon).", "Together these used 17 vCPU-minutes."]}}